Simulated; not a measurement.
{"formula": "LaPdIn5", "space_group": "P4/mmm", "property": "electric field gradients and quadrupole couplings", "method": {"name": "r²SCAN", "program": "our DFT code", "known_error": "In our tests on 74 crystals, 83 quadrupole couplings of various elements lay typically 10% from the measured ones, and within 25% four times in five, though small ones can be far off."}, "notes": ["The gradients are for atoms at rest. Vzz is the tensor's principal value of largest size. A coupling is the size of eQVzz/h, for the isotope's tabulated quadrupole moment Q (Stone, IAEA, INDC(NDS)-0833, 2021). A site's number counts its element's sites in the structure's order.", "Spin–orbit coupling is left out, which can move the gradients at and beside In. In our tests it moved some heavy elements' by next to nothing, and Bi's in Bi₂Se₃ by over half.", "The gradient at Pd is what is left of large parts that cancel. In our repeats of gradients over 0.3 × 10²¹ V/m² that passed our other checks, our DFT code's and VASP's sizes differed by over a quarter at 3 of 36 sites of Pd and 12 of 55 of Pt."], "caution": "Some of these results are doubtful; see the notes after them.", "values": {"sites": {"La": {"Vzz_1e21_V_per_m2": 0.45, "asymmetry": 0.0, "isotope": "139La", "quadrupole_coupling_size_MHz": 2.23, "highest_NQR_line_MHz": 0.478}, "Pd": {"Vzz_1e21_V_per_m2": -1.27, "asymmetry": 0.0, "isotope": "105Pd", "quadrupole_coupling_size_MHz": 20.2, "highest_NQR_line_MHz": 6.07}, "In1": {"Vzz_1e21_V_per_m2": 8.41, "asymmetry": 0.0, "Vzz_axis": "along c", "isotope": "115In", "quadrupole_coupling_size_MHz": 157, "highest_NQR_line_MHz": 26.2}, "In2": {"Vzz_1e21_V_per_m2": 17.8, "asymmetry": 0.22, "Vzz_axis": "at right angles to c", "isotope": "115In", "quadrupole_coupling_size_MHz": 332, "highest_NQR_line_MHz": 55.2}}}, "structure": {"cell": {"a": 4.759, "c": 7.636}, "sites": [["La", "1a", 0, 0, 0], ["Pd", "1b", 0, 0, 0.5], ["In", "1c", 0.5, 0.5, 0], ["In", "4i", 0, 0.5, 0.3044]], "relaxed_in": "r²SCAN", "starting_structure": "a calculated one from the Alexandria database"}, "ground_state": {"method": "r²SCAN", "program": "our DFT code", "energy_above_hull_meV_per_atom": 0, "magnetic_order": "none"}, "notes_on_the_results": {"notes": ["By Löwdin's projections, In1's p orbital along the axis of Vzz holds 0.59 electrons, and the two across it 0.69 each on average; In2's p orbital along the axis of Vzz holds 0.49 electrons, and the two across it 0.72 each on average. These counts move charge from anions to cations, so they compare only between sites with like neighbours, and to about 0.03 electron. In our tests such counts followed large changes of a gradient, but not always those of about 10%.", "At La and Pd, a coarser mesh of k-points may change the gradient by up to a quarter, or by 0.04 × 10²¹ V/m² where it is small."]}, "run_times": {"this_property": ["Our DFT code, r²SCAN single point with electric field gradients (7 atoms, 2,268 k-points): 12 s on 16 vCPUs (AMD EPYC).", "Our DFT code, r²SCAN single point with electric field gradients (7 atoms, 1,210 k-points): 22 s on 4 vCPUs (AMD EPYC).", "Our DFT code, r²SCAN single point (7 atoms, 512 k-points): 22 s on 4 vCPUs (AMD EPYC).", "Together these used 6.1 vCPU-minutes."]}}